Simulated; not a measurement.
{"formula": "Y4TiO4Se4", "space_group": "C2/m", "property": "electric field gradients and quadrupole couplings", "method": {"name": "r²SCAN", "program": "dft", "known_error": "In our tests on 74 crystals, 83 quadrupole couplings of various elements lay typically 10% from the measured ones, and within 25% four times in five, though small ones can be far off."}, "notes": ["The gradients are for atoms at rest. Vzz is the tensor's principal value of largest size. A coupling is the size of eQVzz/h, for the isotope's tabulated quadrupole moment Q (Stone, IAEA, INDC(NDS)-0833, 2021). A site's number counts its element's sites in the structure's order."], "caution": "Some of these results are doubtful; see the notes after them.", "structure": {"cell": {"a": 15.686, "b": 3.719, "c": 9.623, "beta": 117.78}, "sites": [["Y", "4i", 0.2227, 0, 0.3284], ["Y", "4i", 0.4745, 0, 0.6688], ["Ti", "2a", 0, 0, 0], ["O", "4i", 0.0519, 0, 0.2223], ["O", "4i", 0.3173, 0, 0.59], ["Se", "4i", 0.1162, 0, 0.6332], ["Se", "4i", 0.3774, 0, 0.9837]], "relaxed_in": "r²SCAN", "starting_structure": "a guess, made by putting other elements into another crystal's structure, and relaxing or resizing it with learned potentials"}, "values": {"sites": {"Y1": {"Vzz_1e21_V_per_m2": -5.52, "asymmetry": 0.93}, "Y2": {"Vzz_1e21_V_per_m2": 8.68, "asymmetry": 0.14}, "Ti": {"Vzz_1e21_V_per_m2": -11.9, "asymmetry": 0.11, "Vzz_axis": "towards a neighbouring O", "isotope": "49Ti", "quadrupole_coupling_size_MHz": 71.0, "highest_NQR_line_MHz": 15.2}, "O1": {"Vzz_1e21_V_per_m2": -0.97, "asymmetry": 0.94, "isotope": "17O", "quadrupole_coupling_size_MHz": 0.601, "highest_NQR_line_MHz": 0.161}, "O2": {"Vzz_1e21_V_per_m2": 1.1, "asymmetry": 0.43, "isotope": "17O", "quadrupole_coupling_size_MHz": 0.679, "highest_NQR_line_MHz": 0.197}, "Se1": {"Vzz_1e21_V_per_m2": 2.98, "asymmetry": 0.26}, "Se2": {"Vzz_1e21_V_per_m2": -9.13, "asymmetry": 0.42}}}, "ground_state": {"method": "r²SCAN", "program": "dft", "energy_above_hull_meV_per_atom": 0, "magnetic_order": "none"}, "notes_on_the_results": {"notes": ["Where the asymmetry is near 1, Vzz's sign and axis say little.", "The remaining notes are on the crystal's structure and ground state.", "At its size, the gap in r²SCAN is typically 20 to 40% too narrow, by our tests, and can be under half the real one."]}, "run_times": {"this_property": ["r²SCAN single point with electric field gradients (13 atoms, 160 k-points): 24 s on 4 vCPUs (AMD EPYC)."]}}